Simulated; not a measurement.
{"formula": "Rb3LiZn2F9", "space_group": "P-3m1", "property": "magnetic ground state among collinear orders", "method": {"name": "r²SCAN", "program": "dft", "known_error": "On oxides and halides that come out as metals without a U in our tests, it told rightly whether a magnet has a net moment or is an antiferromagnet in 25 of 44, and gave moments to 32 of 38 that have no magnetic order. Its competing phases and elements may have used any of our builds. Put on one zero, their energies agreed within 0.13 meV per atom in nine of ten, but about one magnetic run in fifty ended in another state."}, "notes": ["The moments are spins alone, and a site's is that within a sphere whose radius is about 0.4 of its atom's shortest bond.", "A label such as F1 counts that element's sites, in the structure's order.", "Without a U, r²SCAN can turn an insulating oxide or halide with moments into a metal.", "r²SCAN can give a metal moments that are too large, or that the real one lacks, and can choose the wrong order."], "caution": "Some of these results are doubtful; see the notes after them.", "values": {"magnetic_order": "ferromagnetic", "kind_of_order_is_decided_in_this_method": false, "net_moment_μB_per_formula_unit": 1.0, "magnetisation_T": 0.057, "site_moments_μB": {"Zn": 0.16, "F1": 0.09, "F2": 0.08}, "spin_polarisation_at_fermi_level_percent": -100, "whole_band_gap_of_the_insulating_spin_eV": 6.59, "list_of_orders": [{"order": "parallel spins", "energy_meV_per_magnetic_atom": 0}, {"order": "spins opposed in 1/3 of the Zn–Zn pairs at 5.76 Å", "energy_meV_per_magnetic_atom": 2.9}, {"order": "no moments", "energy_meV_per_magnetic_atom": 35}]}, "structure": {"cell": {"a": 5.766, "c": 7.096}, "sites": [["Rb", "1a", 0, 0, 0], ["Rb", "2d", "1/3", "2/3", 0.3433], ["Li", "1b", 0, 0, 0.5], ["Zn", "2d", "1/3", "2/3", 0.8313], ["F", "3e", 0.5, 0, 0], ["F", "6i", 0.1708, 0.8292, 0.6778]], "relaxed_in": "r²SCAN", "starting_structure": "a calculated one from the Alexandria database"}, "ground_state": {"method": "r²SCAN", "program": "dft", "energy_above_hull_meV_per_atom": 3}, "notes_on_the_results": {"notes": ["By their coarse meshes of k-points, the list's energies can be several meV off.", "The polarisation is averaged over about 0.1 eV, and is negative since it favours the minority spin.", "The magnetic order is undecided, since the lowest states are too close to rank with confidence. One of them has opposed spins and no net moment, and the values are for another. The pairs that F bridges at over 140° are Zn–F–Zn at 4.10 Å (180°).", "This is the lowest state found from nine collinear starts. The list's distances and energies, per Zn, are from rougher runs with fewer k-points, on the structure relaxed from parallel spins. With the full k-points, and relaxed only where that promised a gain, the best other state lies 1.6 meV per Zn higher.", "The Zn ions lie on a symmetry axis and, by a rough count from the net moment, may have their d level partly filled, and no run started from a Jahn–Teller distortion that alternates from ion to ion. So r²SCAN could have missed a gap that needs such a distortion, or an order of the orbitals or charges.", "The ground state's Fermi level lies about 0.2 eV below a gap of about 6.1 eV, with 1 hole between them for every 15 atoms. It is a half-metal, with its gap in the majority spin."]}}